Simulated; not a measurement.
{"formula": "KAgMoBr6", "space_group": "C2/c", "property": "altermagnetism and spin splitting", "method": {"name": "r²SCAN+U+rVV10 (U = 2.7 eV on Mo)", "program": "dft", "known_error": "Its classing of a given order agreed with a second analysis for all 137 antiferromagnets in our tests, so it is as sure as the calculated order and structure."}, "notes": ["In the calculated order, spins are opposed in all of the Mo–Mo pairs at 6.81 Å and in none at 7.11 Å. The real crystal's pattern can be another.", "The remaining notes are on the crystal's structure and ground state.", "r²SCAN+U+rVV10 can choose the wrong magnetic order, or give one to a crystal that really has none."], "caution": "The crystal's structure or ground state is in some doubt; see the notes after the results.", "values": {"is_altermagnet": false, "largest_spin_moment_within_a_sphere_μB": 2.24}, "structure": {"cell": {"a": 7.112, "b": 11.626, "c": 14.016, "beta": 92.12}, "sites": [["K", "4a", 0, 0, 0], ["Ag", "4e", 0, 0.3239, 0.25], ["Mo", "4e", 0, 0.6598, 0.25], ["Br", "8f", 0.1287, 0.4911, 0.3614], ["Br", "8f", 0.1595, 0.1961, 0.8672], ["Br", "8f", 0.1936, 0.1666, 0.3481]], "relaxed_in": "r²SCAN+U+rVV10 (U = 2.7 eV on Mo)", "starting_structure": "a calculated one from the Alexandria database"}, "ground_state": {"method": "r²SCAN+U+rVV10", "program": "dft", "energy_above_hull_meV_per_atom": 59, "magnetic_order": "antiferromagnetic"}, "notes_on_the_results": {"notes": ["It isn't an altermagnet, since a translation takes one spin's atoms to the other's, which makes the two spins' bands the same at every k-point. None of the orders that were searched is one.", "The remaining notes are on the crystal's structure and ground state.", "The crystal's relaxation began in space group P-31c with 18 atoms in the primitive cell, and didn't keep that symmetry.", "Against the structure on which the magnetic orders were first compared, the lowest one's relaxation strains the crystal by up to 3.9% and shifts atoms by up to 0.24 Å.", "The gap in r²SCAN+U+rVV10 may be too narrow, but a U on Mo or W can also open a gap in a crystal that is really a metal."]}}